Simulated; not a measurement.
{"formula": "CrF5", "space_group": "Pbcm", "property": "shifts of the vibrations at Γ with pressure", "method": {"name": "harmonic modes at Γ, from force constants by displacements in r²SCAN+U+rVV10, in cells with 2% less and more volume, with the shape and atoms relaxed, in the same magnetic order", "program": "The DFT code, with our own scripts for the modes and their slopes", "known_error": "We haven't tested a magnet's slopes against measurement, but in 14 insulators without moments, half of 62 measured slopes, all under 10 cm⁻¹ per GPa, were met within 0.4."}, "notes": ["A Grüneisen parameter is −d ln ν/d ln V, and a slope is that times the frequency over the bulk modulus, both at zero pressure and 0 K.", "Under 50 cm⁻¹ neither a Grüneisen parameter nor a slope counts as a value, since a small error in the forces can change them much.", "In our tests, two codes' Grüneisen parameters differed by up to 0.15 for lines above 170 cm⁻¹, and mostly by up to 0.4 for those from 90 to 150, and none under 90 was compared. For a line near 90 cm⁻¹ that pressure softens fast, they were −5.9 and −4.4.", "Polar modes are taken at their transverse frequencies.", "The remaining notes are on the crystal's structure and ground state.", "In our tests on five chlorides and bromides, the gap in r²SCAN with a U was up to 1.5 eV too narrow. We have tested no fluoride, whose gap may be several eV too narrow.", "r²SCAN+U+rVV10 can choose the wrong magnetic order, or give one to a crystal that really has none."], "values": {"highest_mode_slope_cm-1_per_GPa": 3.8, "highest_mode_gruneisen_parameter": 0.07, "least_gruneisen_parameter_of_modes_from_50_cm-1": -0.03, "modes": [{"frequency_cm-1": 33, "symmetry": "B2u", "allowed_in": "infrared", "gruneisen_parameter": null, "slope_cm-1_per_GPa": null, "kinetic_energy_and_motion": "F 82%, Cr 18%"}, {"frequency_cm-1": 53, "symmetry": "B1g", "allowed_in": "Raman", "gruneisen_parameter": 2.7, "slope_cm-1_per_GPa": 8.7, "kinetic_energy_and_motion": "F 74%, Cr 26%"}, {"frequency_cm-1": 57, "symmetry": "B2g", "allowed_in": "Raman", "gruneisen_parameter": 2.6, "slope_cm-1_per_GPa": 8.9, "kinetic_energy_and_motion": "F 87%"}, {"frequency_cm-1": 67, "symmetry": "B2g", "allowed_in": "Raman", "gruneisen_parameter": 3.6, "slope_cm-1_per_GPa": 14.7, "kinetic_energy_and_motion": "F 72%, Cr 28%"}, {"frequency_cm-1": 68, "symmetry": "B1g", "allowed_in": "Raman", "gruneisen_parameter": 4.5, "slope_cm-1_per_GPa": 18.2, "kinetic_energy_and_motion": "F 72%, Cr 28%"}, {"frequency_cm-1": 69, "symmetry": "B3u", "allowed_in": "infrared", "gruneisen_parameter": 1.2, "slope_cm-1_per_GPa": 4.9, "kinetic_energy_and_motion": "F 93%"}, {"frequency_cm-1": 73, "symmetry": "B1u", "allowed_in": "infrared", "gruneisen_parameter": 3.2, "slope_cm-1_per_GPa": 14.3, "kinetic_energy_and_motion": "F 100%"}, {"frequency_cm-1": 78, "symmetry": "Ag", "allowed_in": "Raman", "gruneisen_parameter": 4.3, "slope_cm-1_per_GPa": 20.1, "kinetic_energy_and_motion": "F 64%, Cr 36%"}, {"frequency_cm-1": 88, "symmetry": "Ag", "allowed_in": "Raman", "gruneisen_parameter": 2.1, "slope_cm-1_per_GPa": 10.9, "kinetic_energy_and_motion": "F 91%"}, {"frequency_cm-1": 90, "symmetry": "B3g", "allowed_in": "Raman", "gruneisen_parameter": 0.8, "slope_cm-1_per_GPa": 4.4, "kinetic_energy_and_motion": "F 90%"}, {"frequency_cm-1": 100, "symmetry": "Au", "allowed_in": "neither Raman nor infrared", "gruneisen_parameter": 2.1, "slope_cm-1_per_GPa": 12.8, "kinetic_energy_and_motion": "F 89%"}, {"frequency_cm-1": 115, "symmetry": "B1u", "allowed_in": "infrared", "gruneisen_parameter": 1.2, "slope_cm-1_per_GPa": 8.6, "kinetic_energy_and_motion": "F 99%"}, {"frequency_cm-1": 122, "symmetry": "Au", "allowed_in": "neither Raman nor infrared", "gruneisen_parameter": 0.7, "slope_cm-1_per_GPa": 5.5, "kinetic_energy_and_motion": "F 97%"}, {"frequency_cm-1": 133, "symmetry": "B3g", "allowed_in": "Raman", "gruneisen_parameter": 0.7, "slope_cm-1_per_GPa": 5.9, "kinetic_energy_and_motion": "F 98%"}, {"frequency_cm-1": 137, "symmetry": "B2g", "allowed_in": "Raman", "gruneisen_parameter": 1.0, "slope_cm-1_per_GPa": 8.1, "kinetic_energy_and_motion": "F 100%"}, {"frequency_cm-1": 178, "symmetry": "B2u", "allowed_in": "infrared", "gruneisen_parameter": 0.49, "slope_cm-1_per_GPa": 5.3, "kinetic_energy_and_motion": "F 88%"}, {"frequency_cm-1": 179, "symmetry": "B1g", "allowed_in": "Raman", "gruneisen_parameter": 0.67, "slope_cm-1_per_GPa": 7.3, "kinetic_energy_and_motion": "F 94%"}, {"frequency_cm-1": 183, "symmetry": "B1u", "allowed_in": "infrared", "gruneisen_parameter": 0.95, "slope_cm-1_per_GPa": 10.6, "kinetic_energy_and_motion": "F 89%"}, {"frequency_cm-1": 183, "symmetry": "Au", "allowed_in": "neither Raman nor infrared", "gruneisen_parameter": 0.3, "slope_cm-1_per_GPa": 3.3, "kinetic_energy_and_motion": "F 95%"}, {"frequency_cm-1": 189, "symmetry": "B2g", "allowed_in": "Raman", "gruneisen_parameter": 0.51, "slope_cm-1_per_GPa": 5.9, "kinetic_energy_and_motion": "F 94%"}, {"frequency_cm-1": 189, "symmetry": "B3u", "allowed_in": "infrared", "gruneisen_parameter": 0.54, "slope_cm-1_per_GPa": 6.1, "kinetic_energy_and_motion": "F 79%, Cr 21%"}, {"frequency_cm-1": 192, "symmetry": "Ag", "allowed_in": "Raman", "gruneisen_parameter": 0.62, "slope_cm-1_per_GPa": 7.2, "kinetic_energy_and_motion": "F 78%, Cr 22%"}, {"frequency_cm-1": 202, "symmetry": "B3g", "allowed_in": "Raman", "gruneisen_parameter": 0.76, "slope_cm-1_per_GPa": 9.3, "kinetic_energy_and_motion": "F 96%"}, {"frequency_cm-1": 213, "symmetry": "Au", "allowed_in": "neither Raman nor infrared", "gruneisen_parameter": 0.24, "slope_cm-1_per_GPa": 3.1, "kinetic_energy_and_motion": "F 96%"}, {"frequency_cm-1": 224, "symmetry": "B1g", "allowed_in": "Raman", "gruneisen_parameter": 0.37, "slope_cm-1_per_GPa": 5.0, "kinetic_energy_and_motion": "F 73%, Cr 27%"}, {"frequency_cm-1": 227, "symmetry": "B2u", "allowed_in": "infrared", "gruneisen_parameter": 0.71, "slope_cm-1_per_GPa": 9.8, "kinetic_energy_and_motion": "F 79%, Cr 21%"}, {"frequency_cm-1": 230, "symmetry": "B3g", "allowed_in": "Raman", "gruneisen_parameter": 0.53, "slope_cm-1_per_GPa": 7.3, "kinetic_energy_and_motion": "F 91%"}, {"frequency_cm-1": 242, "symmetry": "B1u", "allowed_in": "infrared", "gruneisen_parameter": 0.0, "slope_cm-1_per_GPa": 0.0, "kinetic_energy_and_motion": "F 88%"}, {"frequency_cm-1": 247, "symmetry": "B2g", "allowed_in": "Raman", "gruneisen_parameter": 0.07, "slope_cm-1_per_GPa": 1.1, "kinetic_energy_and_motion": "F 88%"}, {"frequency_cm-1": 254, "symmetry": "Ag", "allowed_in": "Raman", "gruneisen_parameter": 0.23, "slope_cm-1_per_GPa": 3.5, "kinetic_energy_and_motion": "F 96%"}, {"frequency_cm-1": 260, "symmetry": "B3u", "allowed_in": "infrared", "gruneisen_parameter": 0.33, "slope_cm-1_per_GPa": 5.1, "kinetic_energy_and_motion": "F 96%"}, {"frequency_cm-1": 284, "symmetry": "B2u", "allowed_in": "infrared", "gruneisen_parameter": -0.03, "slope_cm-1_per_GPa": -0.6, "kinetic_energy_and_motion": "F 84%, Cr 16%"}, {"frequency_cm-1": 288, "symmetry": "B3u", "allowed_in": "infrared", "gruneisen_parameter": 0.05, "slope_cm-1_per_GPa": 0.8, "kinetic_energy_and_motion": "F 82%, Cr 18%"}, {"frequency_cm-1": 290, "symmetry": "B1u", "allowed_in": "infrared", "gruneisen_parameter": 0.25, "slope_cm-1_per_GPa": 4.4, "kinetic_energy_and_motion": "F 85%, Cr 15%"}, {"frequency_cm-1": 293, "symmetry": "B1g", "allowed_in": "Raman", "gruneisen_parameter": 0.04, "slope_cm-1_per_GPa": 0.8, "kinetic_energy_and_motion": "F 89%"}, {"frequency_cm-1": 296, "symmetry": "Ag", "allowed_in": "Raman", "gruneisen_parameter": 0.0, "slope_cm-1_per_GPa": 0.1, "kinetic_energy_and_motion": "F 86%"}, {"frequency_cm-1": 298, "symmetry": "B2g", "allowed_in": "Raman", "gruneisen_parameter": 0.46, "slope_cm-1_per_GPa": 8.3, "kinetic_energy_and_motion": "F 85%, Cr 15%"}, {"frequency_cm-1": 307, "symmetry": "B1g", "allowed_in": "Raman", "gruneisen_parameter": 0.03, "slope_cm-1_per_GPa": 0.6, "kinetic_energy_and_motion": "F 92%"}, {"frequency_cm-1": 313, "symmetry": "B2u", "allowed_in": "infrared", "gruneisen_parameter": 0.2, "slope_cm-1_per_GPa": 3.8, "kinetic_energy_and_motion": "F 90%"}, {"frequency_cm-1": 321, "symmetry": "B2u", "allowed_in": "infrared", "gruneisen_parameter": 0.19, "slope_cm-1_per_GPa": 3.7, "kinetic_energy_and_motion": "F 79%, Cr 21%"}, {"frequency_cm-1": 326, "symmetry": "Au", "allowed_in": "neither Raman nor infrared", "gruneisen_parameter": 0.19, "slope_cm-1_per_GPa": 3.8, "kinetic_energy_and_motion": "F 57%, Cr 43%"}, {"frequency_cm-1": 330, "symmetry": "B3g", "allowed_in": "Raman", "gruneisen_parameter": 0.16, "slope_cm-1_per_GPa": 3.3, "kinetic_energy_and_motion": "F 60%, Cr 40%"}, {"frequency_cm-1": 332, "symmetry": "B1g", "allowed_in": "Raman", "gruneisen_parameter": 0.25, "slope_cm-1_per_GPa": 5.0, "kinetic_energy_and_motion": "F 78%, Cr 22%"}, {"frequency_cm-1": 342, "symmetry": "Ag", "allowed_in": "Raman", "gruneisen_parameter": 0.04, "slope_cm-1_per_GPa": 0.9, "kinetic_energy_and_motion": "F 70%, Cr 30%"}, {"frequency_cm-1": 346, "symmetry": "B3u", "allowed_in": "infrared", "gruneisen_parameter": 0.07, "slope_cm-1_per_GPa": 1.4, "kinetic_energy_and_motion": "F 69%, Cr 31%"}, {"frequency_cm-1": 385, "symmetry": "Au", "allowed_in": "neither Raman nor infrared", "gruneisen_parameter": 0.17, "slope_cm-1_per_GPa": 3.9, "kinetic_energy_and_motion": "F 100%"}, {"frequency_cm-1": 388, "symmetry": "B3g", "allowed_in": "Raman", "gruneisen_parameter": 0.24, "slope_cm-1_per_GPa": 5.6, "kinetic_energy_and_motion": "F 100%"}, {"frequency_cm-1": 402, "symmetry": "Ag", "allowed_in": "Raman", "gruneisen_parameter": 0.18, "slope_cm-1_per_GPa": 4.4, "kinetic_energy_and_motion": "F 92%"}, {"frequency_cm-1": 407, "symmetry": "B3u", "allowed_in": "infrared", "gruneisen_parameter": 0.27, "slope_cm-1_per_GPa": 6.6, "kinetic_energy_and_motion": "F 90%"}, {"frequency_cm-1": 462, "symmetry": "B1u", "allowed_in": "infrared", "gruneisen_parameter": 0.39, "slope_cm-1_per_GPa": 10.9, "kinetic_energy_and_motion": "F 100%; stretches Cr–F"}, {"frequency_cm-1": 465, "symmetry": "B2g", "allowed_in": "Raman", "gruneisen_parameter": 0.43, "slope_cm-1_per_GPa": 12.0, "kinetic_energy_and_motion": "F 100%; stretches Cr–F"}, {"frequency_cm-1": 498, "symmetry": "B2u", "allowed_in": "infrared", "gruneisen_parameter": 0.29, "slope_cm-1_per_GPa": 8.8, "kinetic_energy_and_motion": "F 98%; stretches Cr–F"}, {"frequency_cm-1": 514, "symmetry": "B1g", "allowed_in": "Raman", "gruneisen_parameter": 0.29, "slope_cm-1_per_GPa": 9.1, "kinetic_energy_and_motion": "F 98%; stretches Cr–F"}, {"frequency_cm-1": 691, "symmetry": "Ag", "allowed_in": "Raman", "gruneisen_parameter": 0.13, "slope_cm-1_per_GPa": 5.3, "kinetic_energy_and_motion": "F 97%; stretches Cr–F"}, {"frequency_cm-1": 695, "symmetry": "B3u", "allowed_in": "infrared", "gruneisen_parameter": 0.12, "slope_cm-1_per_GPa": 4.9, "kinetic_energy_and_motion": "F 99%; stretches Cr–F"}, {"frequency_cm-1": 707, "symmetry": "B1g", "allowed_in": "Raman", "gruneisen_parameter": 0.12, "slope_cm-1_per_GPa": 5.3, "kinetic_energy_and_motion": "F 98%; stretches Cr–F"}, {"frequency_cm-1": 708, "symmetry": "B2u", "allowed_in": "infrared", "gruneisen_parameter": 0.14, "slope_cm-1_per_GPa": 6.1, "kinetic_energy_and_motion": "F 97%; stretches Cr–F"}, {"frequency_cm-1": 717, "symmetry": "B1u", "allowed_in": "infrared", "gruneisen_parameter": 0.05, "slope_cm-1_per_GPa": 2.1, "kinetic_energy_and_motion": "F 75%, Cr 25%; stretches Cr–F"}, {"frequency_cm-1": 725, "symmetry": "B2g", "allowed_in": "Raman", "gruneisen_parameter": 0.05, "slope_cm-1_per_GPa": 2.4, "kinetic_energy_and_motion": "F 75%, Cr 25%; stretches Cr–F"}, {"frequency_cm-1": 742, "symmetry": "B2u", "allowed_in": "infrared", "gruneisen_parameter": 0.04, "slope_cm-1_per_GPa": 1.9, "kinetic_energy_and_motion": "F 76%, Cr 24%; stretches Cr–F"}, {"frequency_cm-1": 750, "symmetry": "B1g", "allowed_in": "Raman", "gruneisen_parameter": 0.01, "slope_cm-1_per_GPa": 0.6, "kinetic_energy_and_motion": "F 73%, Cr 27%; stretches Cr–F"}, {"frequency_cm-1": 750, "symmetry": "Au", "allowed_in": "neither Raman nor infrared", "gruneisen_parameter": 0.09, "slope_cm-1_per_GPa": 4.0, "kinetic_energy_and_motion": "F 67%, Cr 33%; stretches Cr–F"}, {"frequency_cm-1": 762, "symmetry": "B3g", "allowed_in": "Raman", "gruneisen_parameter": 0.1, "slope_cm-1_per_GPa": 4.5, "kinetic_energy_and_motion": "F 66%, Cr 34%; stretches Cr–F"}, {"frequency_cm-1": 773, "symmetry": "Ag", "allowed_in": "Raman", "gruneisen_parameter": 0.05, "slope_cm-1_per_GPa": 2.1, "kinetic_energy_and_motion": "F 68%, Cr 32%; stretches Cr–F"}, {"frequency_cm-1": 777, "symmetry": "B3u", "allowed_in": "infrared", "gruneisen_parameter": 0.05, "slope_cm-1_per_GPa": 2.5, "kinetic_energy_and_motion": "F 67%, Cr 33%; stretches Cr–F"}, {"frequency_cm-1": 779, "symmetry": "B2u", "allowed_in": "infrared", "gruneisen_parameter": 0.1, "slope_cm-1_per_GPa": 4.7, "kinetic_energy_and_motion": "F 62%, Cr 38%; stretches Cr–F"}, {"frequency_cm-1": 802, "symmetry": "B1g", "allowed_in": "Raman", "gruneisen_parameter": 0.09, "slope_cm-1_per_GPa": 4.2, "kinetic_energy_and_motion": "F 60%, Cr 40%; stretches Cr–F"}, {"frequency_cm-1": 810, "symmetry": "B3u", "allowed_in": "infrared", "gruneisen_parameter": 0.1, "slope_cm-1_per_GPa": 4.9, "kinetic_energy_and_motion": "F 61%, Cr 39%; stretches Cr–F"}, {"frequency_cm-1": 837, "symmetry": "Ag", "allowed_in": "Raman", "gruneisen_parameter": 0.07, "slope_cm-1_per_GPa": 3.8, "kinetic_energy_and_motion": "F 58%, Cr 42%; stretches Cr–F"}], "bulk_modulus_GPa": 17, "percent_change_of_axes_for_1_percent_of_volume": {"a": 0.48, "b": 0.42, "c": 0.1}}, "structure": {"cell": {"a": 7.477, "b": 7.506, "c": 5.501}, "sites": [["Cr", "4d", 0.2409, 0.0885, 0.25], ["F", "4c", 0.1511, 0.25, 0], ["F", "4d", 0.0245, 0.0216, 0.25], ["F", "4d", 0.4194, 0.2278, 0.25], ["F", "8e", 0.3141, 0.5507, 0.5254]], "relaxed_in": "r²SCAN+U+rVV10 (U = 1 eV on Cr)", "starting_structure": "a calculated one from the Materials Project"}, "ground_state": {"method": "r²SCAN+U+rVV10", "program": "dft", "energy_above_hull_meV_per_atom": 0, "magnetic_order": "antiferromagnetic"}, "notes_on_the_results": {"notes": ["A separate calculation of its harmonic spectrum, by frozen waves, found no imaginary mode at its own wavevectors."]}, "run_times": {"this_property": ["r²SCAN+U+rVV10 relaxation in a fixed cell, 8 runs (24 atoms, 128 k-points, spin-polarised): from 31 s (1 step) to 1.8 min (6 steps) on 16 vCPUs (AMD EPYC), summing to 8.4 min.", "r²SCAN+U+rVV10 finite-difference Γ-point phonons with their ground state, 4 runs (24 atoms, spin-polarised): from 14 min (72 k-points) to 55 min (300 k-points) on 16 vCPUs (AMD EPYC), summing to 2.8 h.", "Together these used 47 vCPU-hours."]}}